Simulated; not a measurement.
{"series": "Responses to fields and strains: Fluorite oxides with 1 Ce on cation sites, in a cell of 32 formula units, stress-free", "what_changes": "the host", "about": "These values are gathered from the members' own records, and the series may have further members that aren't given here. A pair of members is compared in the methods that have both. The methods disagree on it if two put it in opposite orders, each by more than any stated margin, and it's otherwise too close to tell if one is within that margin. Signs are counted likewise. A percentage is null where the mean size is within the margin. Agreement between methods doesn't show that they're right.", "quantities": [{"quantity": "the polar phase's mean static permittivity", "methods_and_checks": ["DFT, for one domain at 0 K, from structures that the learned potential PET-MAD proposed. Each functional has its own relaxations. Against measurements, the static permittivity of stress-free cells in r²SCAN+rVV10 had errors of −31 to +145% (8 values) in HfO2 and its alloys and −11 to +27% (6 values) in ZrO2 and its alloys."], "members": [{"member": "Hf0.5Zr0.5O2", "r²SCAN+rVV10": 23.6, "r²SCAN": 24.4, "PBEsol": 25.0, "LDA": 23.5, "HSE06": 23.4}, {"member": "HfO2", "r²SCAN+rVV10": 21.5, "r²SCAN": 22.2, "PBEsol": 22.9, "LDA": 21.7, "HSE06": 21.4}, {"member": "ZrO2", "r²SCAN+rVV10": 25.7, "r²SCAN": 26.5, "PBEsol": 27.1, "LDA": 25.2, "HSE06": 25.4}, {"member": "Hf0.25Zr0.75O2", "r²SCAN+rVV10": 24.7, "r²SCAN": 25.5, "PBEsol": 26.1, "LDA": 24.4, "HSE06": 24.4}], "agreement": {"margin": 0.3, "all methods": {"on_each_member's_sign": {"agree": 4, "disagree": 0}, "on_each_pair's_order": {"agree": 6, "disagree": 0}}, "r²SCAN against r²SCAN+rVV10": {"on_each_member's_sign": {"agree": 4, "disagree": 0}, "on_each_pair's_order": {"agree": 6, "disagree": 0}, "mean_difference": 0.775, "mean_absolute_difference_as_percent_of_the_mean_size": 3.2, "mean_absolute_difference_in_changes_between_members_as_percent_of_their_mean_size": 2.2}, "PBEsol against r²SCAN+rVV10": {"on_each_member's_sign": {"agree": 4, "disagree": 0}, "on_each_pair's_order": {"agree": 6, "disagree": 0}, "mean_difference": 1.4, "mean_absolute_difference_as_percent_of_the_mean_size": 5.9, "mean_absolute_difference_in_changes_between_members_as_percent_of_their_mean_size": 0.0}, "LDA against r²SCAN+rVV10": {"on_each_member's_sign": {"agree": 4, "disagree": 0}, "on_each_pair's_order": {"agree": 6, "disagree": 0}, "mean_difference": -0.175, "mean_absolute_difference_as_percent_of_the_mean_size": 1.2, "mean_absolute_difference_in_changes_between_members_as_percent_of_their_mean_size": 16.8}, "HSE06 against r²SCAN+rVV10": {"on_each_member's_sign": {"agree": 4, "disagree": 0}, "on_each_pair's_order": {"agree": 6, "disagree": 0}, "mean_difference": -0.225, "mean_absolute_difference_as_percent_of_the_mean_size": 0.9, "mean_absolute_difference_in_changes_between_members_as_percent_of_their_mean_size": 5.1}}}, {"quantity": "the polar phase's e33, in C/m²", "methods_and_checks": ["DFT, for one domain at 0 K, from structures that the learned potential PET-MAD proposed. Each functional has its own relaxations. Signs are for an axis along the polarisation, as counted from the fluorite structure. This quantity wasn't checked against measurements in HfO2 or ZrO2."], "members": [{"member": "Hf0.5Zr0.5O2", "r²SCAN+rVV10": -1.59, "r²SCAN": -1.43, "PBEsol": -1.5, "LDA": -1.69, "HSE06": -1.39}, {"member": "HfO2", "r²SCAN+rVV10": -1.46, "r²SCAN": -1.32, "PBEsol": -1.39, "LDA": -1.53, "HSE06": -1.34}, {"member": "ZrO2", "r²SCAN+rVV10": -1.73, "r²SCAN": -1.54, "PBEsol": -1.62, "LDA": -1.86, "HSE06": -1.45}, {"member": "Hf0.25Zr0.75O2", "r²SCAN+rVV10": -1.68, "r²SCAN": -1.5, "PBEsol": -1.57, "LDA": -1.79, "HSE06": -1.43}], "agreement": {"margin": 0.015, "all methods": {"on_each_member's_sign": {"agree": 4, "disagree": 0}, "on_each_pair's_order": {"agree": 6, "disagree": 0}}, "r²SCAN against r²SCAN+rVV10": {"on_each_member's_sign": {"agree": 4, "disagree": 0}, "on_each_pair's_order": {"agree": 6, "disagree": 0}, "mean_difference": 0.167, "mean_absolute_difference_as_percent_of_the_mean_size": 10.4, "mean_absolute_difference_in_changes_between_members_as_percent_of_their_mean_size": 18.9}, "PBEsol against r²SCAN+rVV10": {"on_each_member's_sign": {"agree": 4, "disagree": 0}, "on_each_pair's_order": {"agree": 6, "disagree": 0}, "mean_difference": 0.095, "mean_absolute_difference_as_percent_of_the_mean_size": 5.9, "mean_absolute_difference_in_changes_between_members_as_percent_of_their_mean_size": 15.6}, "LDA against r²SCAN+rVV10": {"on_each_member's_sign": {"agree": 4, "disagree": 0}, "on_each_pair's_order": {"agree": 6, "disagree": 0}, "mean_difference": -0.103, "mean_absolute_difference_as_percent_of_the_mean_size": 6.3, "mean_absolute_difference_in_changes_between_members_as_percent_of_their_mean_size": 21.1}, "HSE06 against r²SCAN+rVV10": {"on_each_member's_sign": {"agree": 4, "disagree": 0}, "on_each_pair's_order": {"agree": 6, "disagree": 0}, "mean_difference": 0.213, "mean_absolute_difference_as_percent_of_the_mean_size": 13.2, "mean_absolute_difference_in_changes_between_members_as_percent_of_their_mean_size": 58.9}}}, {"quantity": "the polar phase's d33 with its plane clamped, in pm/V", "methods_and_checks": ["DFT, for one domain at 0 K, from structures that the learned potential PET-MAD proposed. Each functional has its own relaxations. Signs are for an axis along the polarisation, as counted from the fluorite structure. This quantity wasn't checked against measurements in HfO2 or ZrO2."], "members": [{"member": "Hf0.5Zr0.5O2", "r²SCAN+rVV10": -4.15, "r²SCAN": -3.68, "PBEsol": -4.05, "LDA": -4.43, "HSE06": -3.46}, {"member": "HfO2", "r²SCAN+rVV10": -3.64, "r²SCAN": -3.27, "PBEsol": -3.61, "LDA": -3.85, "HSE06": -3.25}, {"member": "ZrO2", "r²SCAN+rVV10": -4.69, "r²SCAN": -4.09, "PBEsol": -4.51, "LDA": -5.03, "HSE06": -3.69}, {"member": "Hf0.25Zr0.75O2", "r²SCAN+rVV10": -4.48, "r²SCAN": -3.95, "PBEsol": -4.33, "LDA": -4.8, "HSE06": -3.61}], "agreement": {"margin": 0.05, "all methods": {"on_each_member's_sign": {"agree": 4, "disagree": 0}, "on_each_pair's_order": {"agree": 6, "disagree": 0}}, "r²SCAN against r²SCAN+rVV10": {"on_each_member's_sign": {"agree": 4, "disagree": 0}, "on_each_pair's_order": {"agree": 6, "disagree": 0}, "mean_difference": 0.493, "mean_absolute_difference_as_percent_of_the_mean_size": 11.6, "mean_absolute_difference_in_changes_between_members_as_percent_of_their_mean_size": 21.6}, "PBEsol against r²SCAN+rVV10": {"on_each_member's_sign": {"agree": 4, "disagree": 0}, "on_each_pair's_order": {"agree": 6, "disagree": 0}, "mean_difference": 0.115, "mean_absolute_difference_as_percent_of_the_mean_size": 2.7, "mean_absolute_difference_in_changes_between_members_as_percent_of_their_mean_size": 14.4}, "LDA against r²SCAN+rVV10": {"on_each_member's_sign": {"agree": 4, "disagree": 0}, "on_each_pair's_order": {"agree": 6, "disagree": 0}, "mean_difference": -0.287, "mean_absolute_difference_as_percent_of_the_mean_size": 6.8, "mean_absolute_difference_in_changes_between_members_as_percent_of_their_mean_size": 12.4}, "HSE06 against r²SCAN+rVV10": {"on_each_member's_sign": {"agree": 4, "disagree": 0}, "on_each_pair's_order": {"agree": 6, "disagree": 0}, "mean_difference": 0.738, "mean_absolute_difference_as_percent_of_the_mean_size": 17.4, "mean_absolute_difference_in_changes_between_members_as_percent_of_their_mean_size": 57.8}}}, {"quantity": "the tetragonal phase's mean static permittivity", "methods_and_checks": ["DFT, for one domain at 0 K, from structures that the learned potential PET-MAD proposed. Each functional has its own relaxations. Against measurements, the static permittivity of stress-free cells in r²SCAN+rVV10 had errors of −31 to +145% (8 values) in HfO2 and its alloys and −11 to +27% (6 values) in ZrO2 and its alloys."], "members": [{"member": "Hf0.5Zr0.5O2", "r²SCAN+rVV10": 59.2, "r²SCAN": 76.9, "PBEsol": 61.8, "LDA": 45.1, "HSE06": 62.8}, {"member": "HfO2", "r²SCAN+rVV10": 77.7, "r²SCAN": 120.9, "PBEsol": 81.5, "LDA": 54.0, "HSE06": 80.7}, {"member": "ZrO2", "r²SCAN+rVV10": 48.1, "r²SCAN": 56.3, "PBEsol": 50.7, "LDA": 39.7, "HSE06": 52.1}, {"member": "Hf0.25Zr0.75O2", "r²SCAN+rVV10": 52.9, "r²SCAN": 65.0, "PBEsol": 55.5, "LDA": 42.0, "HSE06": 56.9}], "agreement": {"margin": 0.5, "all methods": {"on_each_member's_sign": {"agree": 4, "disagree": 0}, "on_each_pair's_order": {"agree": 6, "disagree": 0}}, "r²SCAN against r²SCAN+rVV10": {"on_each_member's_sign": {"agree": 4, "disagree": 0}, "on_each_pair's_order": {"agree": 6, "disagree": 0}, "mean_difference": 20.3, "mean_absolute_difference_as_percent_of_the_mean_size": 34.1, "mean_absolute_difference_in_changes_between_members_as_percent_of_their_mean_size": 116.3}, "PBEsol against r²SCAN+rVV10": {"on_each_member's_sign": {"agree": 4, "disagree": 0}, "on_each_pair's_order": {"agree": 6, "disagree": 0}, "mean_difference": 2.9, "mean_absolute_difference_as_percent_of_the_mean_size": 4.9, "mean_absolute_difference_in_changes_between_members_as_percent_of_their_mean_size": 3.8}, "LDA against r²SCAN+rVV10": {"on_each_member's_sign": {"agree": 4, "disagree": 0}, "on_each_pair's_order": {"agree": 6, "disagree": 0}, "mean_difference": -14.3, "mean_absolute_difference_as_percent_of_the_mean_size": 24.0, "mean_absolute_difference_in_changes_between_members_as_percent_of_their_mean_size": 51.6}, "HSE06 against r²SCAN+rVV10": {"on_each_member's_sign": {"agree": 4, "disagree": 0}, "on_each_pair's_order": {"agree": 6, "disagree": 0}, "mean_difference": 3.65, "mean_absolute_difference_as_percent_of_the_mean_size": 6.1, "mean_absolute_difference_in_changes_between_members_as_percent_of_their_mean_size": 3.6}}}, {"quantity": "the monoclinic phase's mean static permittivity", "methods_and_checks": ["DFT, for one domain at 0 K, from structures that the learned potential PET-MAD proposed. Each functional has its own relaxations. Against measurements, the static permittivity of stress-free cells in r²SCAN+rVV10 had errors of −31 to +145% (8 values) in HfO2 and its alloys and −11 to +27% (6 values) in ZrO2 and its alloys."], "members": [{"member": "Hf0.5Zr0.5O2", "r²SCAN+rVV10": 19.0, "r²SCAN": 19.3, "PBEsol": 19.9, "LDA": 18.9, "HSE06": 18.5}, {"member": "HfO2", "r²SCAN+rVV10": 17.8, "r²SCAN": 18.1, "PBEsol": 18.7, "LDA": 17.9, "HSE06": 17.4}, {"member": "ZrO2", "r²SCAN+rVV10": 20.2, "r²SCAN": 20.5, "PBEsol": 21.1, "LDA": 19.9, "HSE06": 19.6}, {"member": "Hf0.25Zr0.75O2", "r²SCAN+rVV10": 19.7, "r²SCAN": 20.0, "PBEsol": 20.5, "LDA": 19.4, "HSE06": 19.1}], "agreement": {"margin": 0.2, "all methods": {"on_each_member's_sign": {"agree": 4, "disagree": 0}, "on_each_pair's_order": {"agree": 6, "disagree": 0}}, "r²SCAN against r²SCAN+rVV10": {"on_each_member's_sign": {"agree": 4, "disagree": 0}, "on_each_pair's_order": {"agree": 6, "disagree": 0}, "mean_difference": 0.3, "mean_absolute_difference_as_percent_of_the_mean_size": 1.6, "mean_absolute_difference_in_changes_between_members_as_percent_of_their_mean_size": 0.0}, "PBEsol against r²SCAN+rVV10": {"on_each_member's_sign": {"agree": 4, "disagree": 0}, "on_each_pair's_order": {"agree": 6, "disagree": 0}, "mean_difference": 0.875, "mean_absolute_difference_as_percent_of_the_mean_size": 4.6, "mean_absolute_difference_in_changes_between_members_as_percent_of_their_mean_size": 3.8}, "LDA against r²SCAN+rVV10": {"on_each_member's_sign": {"agree": 4, "disagree": 0}, "on_each_pair's_order": {"agree": 6, "disagree": 0}, "mean_difference": -0.15, "mean_absolute_difference_as_percent_of_the_mean_size": 1.0, "mean_absolute_difference_in_changes_between_members_as_percent_of_their_mean_size": 17.7}, "HSE06 against r²SCAN+rVV10": {"on_each_member's_sign": {"agree": 4, "disagree": 0}, "on_each_pair's_order": {"agree": 6, "disagree": 0}, "mean_difference": -0.525, "mean_absolute_difference_as_percent_of_the_mean_size": 2.7, "mean_absolute_difference_in_changes_between_members_as_percent_of_their_mean_size": 8.9}}}]}